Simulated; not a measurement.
{"formula": "Si5O(PO4)6", "space_group": "R-3", "property": "point defect", "of": {"defect": "As on Si's site", "site": ["Si", "6c", 0, 0, 0.1799]}, "method": {"name": "HSE06 supercell at one k-point, with the atoms held where r²SCAN left them after a search in PBEsol, and corrected for its size", "program": "VASP 6.6.1, with our DFT code for the band gap and the permittivities, and pydefect 0.10.1 for the correction", "known_error": "Twenty donors' levels were 0.13 eV from measured ones on average, but the eight deeper than 0.1 eV were 0.3 off and the worst 1.2; it binds localised holes less deeply than our study in r²SCAN, by up to 2 eV in the widest gaps."}, "notes": ["Only the nearest neighbours are listed, so longer bonds may be left out.", "The remaining notes are on the crystal's structure and ground state.", "The gap in r²SCAN is typically 20 to 30% too narrow, by our tests."], "caution": "Some of these results are doubtful; see the notes after them.", "structure": {"cell": {"a": 7.868, "c": 24.196}, "sites": [["Si", "3a", 0, 0, 0], ["Si", "6c", 0, 0, 0.1799], ["Si", "6c", 0, 0, 0.4342], ["P", "18f", 0.0191, 0.2856, 0.9075], ["O", "3b", 0, 0, 0.5], ["O", "18f", 0.0206, 0.8188, 0.4101], ["O", "18f", 0.0647, 0.2092, 0.9593], ["O", "18f", 0.0804, 0.8742, 0.7783], ["O", "18f", 0.0828, 0.87, 0.1374]], "relaxed_in": "r²SCAN", "starting_structure": "a calculated one from the Materials Project"}, "values": {"host_band_gap_eV": 7.84, "stable_charges": [1, -1], "transition_levels": [{"charges": "+1/-1", "above_valence_band_eV": 3.86, "below_conduction_band_eV": 3.99}]}, "ground_state": {"method": "r²SCAN", "program": "our DFT code", "energy_above_hull_meV_per_atom": 0, "magnetic_order": "none"}, "notes_on_the_results": {"notes": ["Charges from +1 to −1 were calculated, in a supercell of 108 atoms whose images lie 9.3 Å apart. There, at one mean-value k-point, away from Γ, VASP relaxed 13 defect structures with PBEsol, and then, with r²SCAN, the best at each charge that the defect held. A relaxation stops, often at its first step in the second functional, once it is predicted to gain under 4 meV more in the first or 8 meV in the second, and that gain is counted. One that runs out of steps may have up to 50 meV left. The size correction (after Kumagai and Oba) uses a static permittivity of 5.0 to 5.4 by axis. Of three sites it is on the one that is lowest at a charge of +1, by 0.06 and 0.96 eV in PBEsol. Its other charges were started only there, and on another site its levels may differ.", "VASP then ran HSE06 on four of the defect's structures and on the perfect cell, with the atoms held. Those are the states that were stable in r²SCAN or might become so, and the hybrid hasn't tested any other charge. The valence-band top is the perfect cell's highest level, moved by r²SCAN's step from its k-point to the true top, and the gap of 7.8 eV is HSE06's by our DFT code.", "As the Fermi level rises through the gap, the defect's charge goes from +1 to −1. (+1/−1) lies 3.86 eV above the valence-band top and 3.99 eV below the conduction-band bottom. It takes more than one electron at once (negative U), and there the charge 0 lies 0.16 eV higher.", "Counting from the valence-band top, the study from r²SCAN's energies, in the same gap, has (+1/0) unsettled at 3.60 eV; (0/−1) at 4.11 eV. That study's energy at a charge of 0 isn't plain r²SCAN's, whose self-interaction tends to spread a carrier. The trapped hole's energy is taken from its orbital, as calculated in the same structure without that carrier.", "At a charge of +1, it has 6 O at 1.79 to 1.83 Å, where Si had 6 O at 1.74 to 1.79 Å. At a charge of −1, it has 5 O at 1.87 to 2.25 Å, where Si had 6 O at 1.74 to 1.79 Å (of which 1 O is now 2.36 Å away), and one O atom has moved 0.7 Å away from the defect's site.", "With self-interaction taken out, the study in r²SCAN traps a hole 4.11 eV from the valence-band top, at a charge of 0. Methods can differ by half an eV or more on such a carrier, even on one structure.", "HSE06 often makes so wide a gap too narrow, by a few tenths of an eV or, in the widest, by over 2 eV, so levels may lie further from one edge or both than is given, and one just inside the true gap may be missed."]}, "run_times": {"this_property": ["Our DFT code, r²SCAN single point (36 atoms, 25 k-points): 10 s on 4 vCPUs (AMD EPYC).", "Our DFT code, HSE06 single point with band energies (36 atoms, 16 k-points, bands at 1 k-point): 66 s on 16 vCPUs (AMD EPYC).", "Our DFT code, r²SCAN single point with band energies (36 atoms, 4×4×4 k-mesh, bands at 4 k-points): 8 s on 16 vCPUs (AMD EPYC).", "Our DFT code, r²SCAN DFPT Γ-point phonons, permittivity and Born charges with their ground state (36 atoms, 25 k-points, further k-points of its own for the field's response): 82 s on 16 vCPUs (AMD EPYC).", "pydefect, finite-size charge corrections, 23 runs: 2 to 5 s each on 4 vCPUs (AMD EPYC), summing to 64 s.", "Its runs, timed or not, include those on the perfect crystal, and the semilocal search for the defect's structures."]}}